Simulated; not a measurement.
{"formula": "PS5Cl", "space_group": "P1", "property": "band gap", "method": {"name": "HSE06, without phonons or spin–orbit coupling, but for the values that name the coupling", "program": "dft", "known_error": "In our tests on 150 semiconductors to which it gave 1 to 4 eV, HSE06 missed the measured gap by 0.3 eV on average, and was up to about 1 eV too narrow in ionic ones."}, "notes": ["HSE06's band edges were sought on its k-mesh, at points where the ground state's bands lie at or near their edges, and where its own levels pointed to a narrower gap. So a place that symmetry doesn't fix is usually taken from those bands, and is only rough.", "Coordinates of k are in the reciprocal axes of the conventional cell."], "values": {"band_gap_eV": 3.32, "gap_type": "indirect", "valence_top_at": "zone-boundary point k = (0.5, 0, 0)", "conduction_bottom_at": "near k = (0.14, −0.54, 0.23)", "least_direct_gap_eV": 3.49, "least_direct_gap_at": "near k = (0.18, −0.54, 0.15)", "band_gap_with_spin_orbit_eV": 3.31}, "structure": {"cell": {"a": 5.402, "b": 6.107, "c": 6.75, "alpha": 102.29, "beta": 106.08, "gamma": 113.05}, "sites": [["P", "1a", 0, 0, 0], ["S", "1a", 0.1281, -0.0052, 0.7619], ["S", "1a", 0.2666, 0.0123, 0.3049], ["S", "1a", 0.3924, 0.5764, 0.6112], ["S", "1a", 0.5734, 0.3939, 0.4517], ["S", "1a", 0.6101, 0.6705, 0.9425], ["Cl", "1a", 0.925, 0.3029, 0.087]], "relaxed_in": "r²SCAN+rVV10", "starting_structure": "a calculated one from the Alexandria database"}, "ground_state": {"method": "r²SCAN+rVV10", "program": "dft", "energy_above_hull_meV_per_atom": 30, "band_gap_eV": 2.52, "magnetic_order": "none"}, "notes_on_the_results": {"notes": ["The gap with spin–orbit coupling is HSE06's, less the 0.01 eV that the coupling takes from the gap in r²SCAN on this structure."]}, "run_times": {"this_property": ["HSE06 single point with band energies (7 atoms, 60 k-points, bands at 9 k-points): 20 s on 16 vCPUs (Intel Xeon).", "r²SCAN single point, 2 runs (7 atoms): 12 s (60 k-points) and 18 s (210 k-points) on 4 vCPUs (Intel Xeon).", "r²SCAN single point with band energies (7 atoms, 60 k-points, bands at 198 k-points): 12 s on 16 vCPUs (Intel Xeon).", "r²SCAN single point with band energies, 2 runs (7 atoms, 60 k-points): 11 s (bands at 45 k-points) and 25 s (bands at 66 k-points) on 4 vCPUs (Intel Xeon).", "r²SCAN+SOC single point with band energies (7 atoms, 60 k-points, with a search for the band edges over many further k-points): 30 s on 16 vCPUs (Intel Xeon).", "Together these used 21 vCPU-minutes.", "Of these, the runs added for a study of the band edges with spin–orbit coupling (methods run: r²SCAN, r²SCAN+SOC) used 16 vCPU-minutes.", "A calculation may also rest on runs that weren't added for it."]}}